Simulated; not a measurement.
{"formula": "LaCu2Al10", "space_group": "Fmmm", "property": "orbital make-up of the electronic states", "method": {"name": "r²SCAN, with Löwdin's projections of the states", "program": "our DFT code", "known_error": "In our tests on 61 crystals, our DFT code and VASP agreed within 0.05 eV on a centre and 1 point on a share nine times in ten, but another choice of orbitals often changes a share by 10 to 60% of itself, and typically moves a centre by 0.1 eV, or by 0.3 for an early metal's d and 0.7 for a metal's p."}, "notes": ["Our DFT code projects the states on free atoms' orbitals, made orthogonal by Löwdin's method, and our own script averages over energy, so counts and shares are approximate.", "A shell's centre is the mean energy of the middle 80% of its filled states, over all its element's atoms, and its marks are the means around their 10% and 90% points. Its count includes its share of the bonds, so a formally empty shell has one too.", "Energies are from the Fermi level, and states are counted down to −12 eV, or −17 for La 5d and Al 3p. A shell may have gaps between its marks, so its centre is a mean and needn't be a level. Weight in a distant band can pull a mark far out, and the centre too.", "Densities of states are of both spins, and are converged to about 5%, except beside narrow peaks and in dips. Those at the Fermi level are averaged over about 0.1 eV, so beside a steep edge they take in its tail.", "The rest of the states lies in shells that aren't named, such as most elements' outer s, or in no orbital, as between the atoms. Most metals' empty p shells aren't projected on, so their neighbours' counts and shares take in part of that weight.", "The d shell of La is wide enough to take in part of the neighbours' states, so its weight in the filled states and at the Fermi level can be too high.", "The f shell of La is empty in the free atom, so its count is mixed in from other states, and its weight in the filled states and at the Fermi level depends much on the projection."], "structure": {"cell": {"a": 5.152, "b": 12.469, "c": 13.561}, "sites": [["La", "4a", 0, 0, 0], ["Cu", "8d", 0.25, 0, 0.25], ["Al", "8e", 0.25, 0.25, 0], ["Al", "16m", 0, 0.1095, 0.379], ["Al", "16m", 0, 0.173, 0.1805]], "relaxed_in": "r²SCAN", "starting_structure": "a calculated one from the Materials Project"}, "values": {"filled_shells": {"La 5d": {"electrons_per_atom": 2.5, "centre_eV": -2.78, "lower_mark_eV": -6.6, "upper_mark_eV": -0.5}, "La 4f": {"electrons_per_atom": 0.2, "centre_eV": -1.15, "lower_mark_eV": -4.2, "upper_mark_eV": -0.1}, "Cu 3d": {"electrons_per_atom": 9.7, "centre_eV": -4.16, "lower_mark_eV": -5.3, "upper_mark_eV": -3.1}, "Al 3p": {"electrons_per_atom": 2.1, "centre_eV": -4.18, "lower_mark_eV": -8.5, "upper_mark_eV": -0.9}}, "states_at_the_fermi_level_per_eV_per_atom": 0.4, "mean_states_per_eV_per_atom_in_ranges_from_the_fermi_level": {"−1.5 to 0 eV": 0.33, "−0.3 to 0 eV": 0.35, "0 to 0.3 eV": 0.4, "0 to 1.5 eV": 0.44}, "shares_at_the_fermi_level_percent": {"Al 3p": 51, "La 5d": 12, "Cu 3d": 4, "La 4f": 4, "the rest": 29}, "states_at_the_fermi_level_per_eV_per_atom_of_its_element": {"La 5d": 0.63, "La 4f": 0.19, "Cu 3d": 0.097, "Al 3p": 0.27}}, "ground_state": {"method": "r²SCAN", "program": "our DFT code", "energy_above_hull_meV_per_atom": 40, "magnetic_order": "none"}, "notes_on_the_results": {"notes": ["Within 1.5 eV of the Fermi level the density of states, per eV and atom and averaged over about 0.1 eV, is highest (0.49) at the upper end of that range. Within 1.5 eV of the Fermi level it is lowest (0.24) at −1.30 eV."]}, "run_times": {"this_property": ["Our DFT code, r²SCAN single point with density of states (13 atoms, 8×8×8 k-mesh, 15×15×15 k-mesh for the density of states): 37 s on 16 vCPUs (AMD EPYC)."]}}